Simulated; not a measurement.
{"formula": "EuS", "space_group": "Fm-3m", "property": "band gap", "method": {"name": "HSE06, without phonons or spin–orbit coupling", "program": "our DFT code", "known_error": "In our tests on three rock-salt chalcogenides of divalent europium, HSE06's gap was 1 to 1.5 eV narrower than the measured one, and we have no test on its other compounds."}, "notes": ["The least direct gap is taken within one spin.", "With divalent europium this gap depends on the code: VASP's is usually about 0.3 eV narrower than our DFT code's.", "HSE06 with spin–orbit coupling isn't set up here for magnets.", "The remaining notes are on the crystal's structure and ground state.", "r²SCAN can make the volume of a compound of divalent Eu 5% too small."], "caution": "The crystal's structure or ground state is in some doubt; see the notes after the results.", "values": {"band_gap_eV": 0.32, "gap_type": "indirect", "valence_top_at": "Γ", "conduction_bottom_at": "X", "least_direct_gap_eV": 0.59, "least_direct_gap_at": "X", "band_gap_with_spin_orbit_eV": null}, "measured": ["The measured band gap is 1.64 eV, narrowing to 1.51 eV at 0 K, at an unstated temperature, by optical absorption, taken here to be of the form with space group Fm-3m (quoted by An et al., arXiv:1012.4026, 2010).", "The measured optical gap is 1.64 eV, at an unstated temperature, by optical absorption, taken here to be of the form with space group Fm-3m (quoted by An et al., arXiv:1012.4026, 2010).", "A measured gap includes the effects of vibrations and of spin–orbit coupling, which usually narrow it, and an optical one is lower again by the exciton's binding. Where the gap is indirect, a value that isn't said to be direct or indirect may be the lowest direct gap.", "A measured optical gap includes the effect of vibrations, which usually narrow it, by as much as 1 eV in the widest gaps. The exciton's binding lowers it too, and only some calculations include that. It can lie above a calculated one where the gap is indirect or forbidden, or where it is read from a Tauc plot, which depends on the kind of transition that is assumed.", "Measured: band gap 1.65 eV (bulk).", "Measured: optical gap 1.65 eV (rock-salt, 300 K).", "Measured: optical gap 1.64 eV (NaCl structure, 300 K, absorption edge, optical absorption)."], "structure": {"cell": {"a": 5.835}, "sites": [["Eu", "4a", 0, 0, 0], ["S", "4b", 0.5, 0.5, 0.5]], "relaxed_in": "r²SCAN+rVV10", "starting_structure": "a measured one from the Crystallography Open Database"}, "ground_state": {"method": "r²SCAN+rVV10", "program": "our DFT code", "energy_above_hull_meV_per_atom": 0, "band_gap_eV": 0.0, "magnetic_order": "ferromagnetic"}, "notes_on_the_results": {"notes": ["Both edges belong to the majority spin.", "The remaining notes are on the crystal's structure and ground state.", "Its volume ends 7% smaller than in the measured structure from which it began, which is beyond the usual error.", "r²SCAN puts europium's filled 4f states too high, which often closes a gap, and then makes its magnetic order unreliable. In that functional the crystal's electrons nearly fill whole bands, so the real one may well be a semiconductor.", "r²SCAN+rVV10 can choose the wrong magnetic order in a metal."]}, "run_times": {"this_property": ["Our DFT code, HSE06 single point with band energies, 2 runs (2 atoms, 7×7×7 k-mesh, spin-polarised): 13 s (bands at 3 k-points) and 15 s (bands at 5 k-points) on 16 vCPUs (AMD EPYC).", "Our DFT code, PBEsol+U single point, 2 runs (2 atoms, 4×4×4 k-mesh, spin-polarised): 4 to 5 s each on 4 vCPUs (AMD EPYC).", "Our DFT code, PBEsol+U search for the lowest filling of the orbitals (2 atoms, 4×4×4 k-mesh, spin-polarised, light settings): 3 s on 4 vCPUs (AMD EPYC).", "Our DFT code, HSE06 single point with band energies (2 atoms, 7×7×7 k-mesh, bands at 5 k-points, spin-polarised): 34 s on 16 vCPUs (AMD EPYC).", "Together these used 17 vCPU-minutes."]}}